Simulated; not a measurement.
{"formula": "SrIrIn3Ga", "space_group": "Pmma", "property": "optical response and colour of a metal", "method": {"name": "r²SCAN", "program": "dft", "known_error": "In our tests on 21 metals, its reflectance near 633 nm missed the measured one by 4 percentage points in the median, but by 19 to 28 in copper, TiN and AuAl₂, and in an earlier test by 38 in VN."}, "notes": ["The spectrum is that of independent particles, without local fields or spin–orbit coupling. The free electrons' damping isn't calculated, but taken as 0.1 eV. The transitions between bands are smeared by 0.1 eV, and their lifetimes, which would smooth peaks and dips, are left out.", "A reflectance is a flat surface's at normal incidence, and the colour is that of its mirror reflection in daylight. They and ε are means over polarisations. The film is free-standing and has that mean ε, and the sunlight is AM1.5G. The sphere is far smaller than the wavelength, and a value for a range is a mean over photon energy.", "The lowest plasmon is taken as the first energy at which ε₁ rises through zero with an ε₂ under 2, or under 5 if that zero is sharp. The strongest peak of energy loss can lie far higher. Over 8 eV ε₁ often grazes zero, so the plasmon can be many eV wide, and another zero could have counted. Its energy hasn't been tested against measurement."], "structure": {"cell": {"a": 8.784, "b": 4.205, "c": 7.524}, "sites": [["Sr", "2e", 0.25, 0, 0.3754], ["Ir", "2e", 0.25, 0, 0.8181], ["In", "2a", 0, 0, 0], ["In", "4j", 0.0674, 0.5, 0.6874], ["Ga", "2f", 0.25, 0.5, 0.0371]], "relaxed_in": "r²SCAN", "starting_structure": "a calculated one from the Open Quantum Materials Database"}, "values": {"unscreened_plasma_energy_of_free_electrons_eV": 3.26, "least_unscreened_plasma_energy_over_polarisations_eV": 2.31, "polarisation_of_plasmon_and_onset": "along b", "lowest_plasmon_eV": 12.72, "interband_onset_eV": null, "reflectance_percent": {"450 nm": 56, "550 nm": 59, "633 nm": 60, "650 nm": 60}, "permittivity_at_633_nm": {"ε1": 0.17, "ε2": 31}, "interband_ε2": {"0.5 eV": 20, "0.75 eV": 26, "1 eV": 22, "1.25 eV": 26, "1.5 eV": 33, "2 eV": 29, "3 eV": 13, "5 eV": 7.0}, "colour_CIELAB": {"L*": 82, "a*": -1, "b*": 2, "C*": 2}, "sunlight_absorbed_by_an_opaque_piece_percent": 43, "daylight_through_a_10_nm_film_percent": 17, "width_of_hyperbolic_range_eV": 0.0, "absorption_of_a_small_sphere_in_water_um2_per_um3": {"400 to 700 nm": 14, "700 to 1350 nm": 3.5}, "mean_interband_ε2_from_800_to_2500_nm": 25}, "ground_state": {"method": "r²SCAN", "program": "dft", "energy_above_hull_meV_per_atom": 67, "magnetic_order": "none"}, "notes_on_the_results": {"notes": ["The free electrons' plasma energy is 3.26 eV (2.3 along a, 4.4 along b and 2.7 along c). The plasmon is given for light polarised along b, where the crystal conducts best. That polarisation's ε₁ first rises through zero at 0.84 eV, but with an ε₂ of 16 that is too damped to count as a plasmon. The lowest zero that is sharp, or has little loss, is the plasmon at 12.72 eV.", "Up to 8 eV, the mean ε₂ of the transitions between bands has a local peak of 34 at 1.6 eV. For light polarised along b, the ε₂ of the transitions between bands is already over 1 at 0.3 eV, the lowest energy that is looked at, so no onset is given. A clear window, in which it stays under 1 just above the plasmon, is looked for only where the plasmon lies under 5 eV.", "At 633 nm, by axis, ε is −2.9 + 35i along a, 2.0 + 26i along b and 1.4 + 31i along c. Depending on the polarisation, it reflects 64% along a, 57% along b and 60% along c, a contrast of 7 points.", "The absorption of a small sphere of it in water has no strong, clear peak between 0.5 and 5 eV, but rises to 75 μm² per μm³ by 5 eV. The sphere's plasmon needs ε₁ near −3.5 and a small ε₂.", "From 0.3 eV, the lowest energy that is looked at, to 0.83 eV, ε₁ is negative for one polarisation and positive for another, and that is the widest of several such stretches. But to count as hyperbolic it has to be larger in size than ε₂ in both, and no such range is 0.05 eV wide. Within that stretch it comes nearest at 0.52 eV, where ε is 37 + 37i along a, −42 + 24i along b and 10 + 22i along c.", "The remaining notes are on the crystal's structure and ground state.", "The crystal lies 67 meV per atom above another structure of this formula, one from OQMD in space group Pmma too but with its atoms arranged differently."]}, "run_times": {"this_property": ["r²SCAN single point with independent-particle optics (12 atoms, 224 k-points, 112-point k-mesh for the optics, 178 bands, k·p interpolation between the k-points): 85 s on 4 vCPUs (AMD EPYC)."]}}